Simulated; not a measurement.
{"formula": "NaMnZr2F11", "space_group": "C2/m", "property": "electronic permittivity and Born charges", "method": {"name": "HSE06 perturbation theory, with the ions held, on the structure from r²SCAN+U (U = 1.7 eV on Mn), in its magnetic order and averaged over that order's domains", "program": "dft", "known_error": "In our tests of HSE06 on 15 magnetic insulators, beside four in which it gave no value or didn't finish, the electronic permittivity was typically 6% from the measured one, and no crystal's mean error was much over 10%, except in two compounds of Eu, whose values were 20 and 51% too high."}, "notes": ["The indices and the reflectance, at normal incidence, hold well below the gap and above the vibrations, and the polarisability is by Clausius and Mossotti's relation. A single permittivity is a mean over directions, and the single index and the reflectance follow from the mean electronic permittivity. The principal indices are listed lowest first, and the birefringence is their spread.", "Tensors have x along a and y in the plane of a and b, and a Born tensor is that of the atom at its site's listed position, with a row for each direction of the field. An element's sites are numbered in the structure's order.", "The remaining notes are on the crystal's structure and ground state.", "In our tests on five chlorides and bromides, the gap in r²SCAN with a U was up to 1.5 eV too narrow. We have tested no fluoride, whose gap may be several eV too narrow.", "r²SCAN+U can choose the wrong magnetic order, or give one to a crystal that really has none."], "caution": "Some of these results are doubtful; see the notes after them.", "structure": {"cell": {"a": 9.239, "b": 6.816, "c": 7.831, "beta": 116.27}, "sites": [["Na", "2a", 0, 0, 0], ["Mn", "2c", 0, 0, 0.5], ["Zr", "4i", 0.4983, 0, 0.7676], ["F", "2d", 0, 0.5, 0.5], ["F", "4g", 0, 0.3302, 0], ["F", "4i", 0.2544, 0, 0.6506], ["F", "4i", 0.2654, 0, 0.1063], ["F", "8j", 0.0118, 0.209, 0.3057]], "relaxed_in": "r²SCAN+U (U = 1.7 eV on Mn)", "starting_structure": "a measured one from the Crystallography Open Database"}, "values": {"electronic_permittivity": 2.11, "refractive_index": 1.45, "principal_refractive_indices": [1.447, 1.454, 1.461], "birefringence": 0.014, "reflectance_below_the_gap": 0.034, "electronic_polarisability_Å3_per_formula_unit": 14.3, "electronic_permittivity_tensor": [[2.1, 0, -0.02], [0, 2.11, 0], [-0.02, 0, 2.13]], "born_charges_e": [{"site": "Na", "mean": 1.17, "tensor": [[1.2, 0, 0.04], [0, 1.26, 0], [0.07, 0, 1.06]]}, {"site": "Mn", "mean": 2.56, "tensor": [[2.55, 0, 0.14], [0, 2.69, 0], [0.06, 0, 2.43]]}, {"site": "Zr", "mean": 4.6, "tensor": [[4.56, 0, -0.2], [0, 4.37, 0], [-0.18, 0, 4.87]]}, {"site": "F1", "mean": -1.26, "tensor": [[-0.96, 0, 0.87], [0, -0.62, 0], [0.84, 0, -2.19]]}, {"site": "F2", "mean": -1.15, "tensor": [[-0.82, 0, 0.52], [0, -0.94, 0], [0.54, 0, -1.69]]}, {"site": "F3", "mean": -1.22, "tensor": [[-2.02, 0, -0.67], [0, -0.65, 0], [-0.65, 0, -0.99]]}, {"site": "F4", "mean": -1.1, "tensor": [[-1.69, 0, -0.49], [0, -0.65, 0], [-0.51, 0, -0.94]]}, {"site": "F5", "mean": -1.19, "tensor": [[-0.72, -0.22, 0.16], [-0.23, -1.9, 0.51], [0.16, 0.44, -0.95]]}]}, "ground_state": {"method": "r²SCAN+U", "program": "dft", "energy_above_hull_meV_per_atom": 1, "magnetic_order": "antiferromagnetic", "kind_of_order_is_decided_in_this_method": false}, "notes_on_the_results": {"notes": ["The structure's stability wasn't tested in HSE06. In r²SCAN+U a vibration at Γ is imaginary, at 51i cm⁻¹.", "The remaining notes are on the crystal's structure and ground state.", "The magnetic order is undecided, since the lowest states are too close to rank with confidence.", "The gap depends on the order: in r²SCAN+U and on the same k-points, another state, with a net moment of 5.0 μB per formula unit, has a gap that is 0.13 eV narrower."]}, "run_times": {"this_property": ["HSE06 single point (30 atoms, 6 k-points, spin-polarised): 32 s on 16 vCPUs (AMD EPYC).", "HSE06 DFPT permittivity and Born charges with their ground state (30 atoms, 6 k-points, further k-points of its own for the field's response, spin-polarised): 4.6 min on 32 vCPUs (AMD EPYC).", "Together these used 2.6 vCPU-hours."]}}